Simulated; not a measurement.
{"formula": "Cr2Se3", "space_group": "P-31c", "property": "Bader charges", "method": {"name": "r²SCAN, with Bader's analysis of the density", "program": "our DFT code", "known_error": "In our tests on over 100 crystals, our DFT code's and VASP's mean charges of an element differed by 0.01 e in the median, and by about 0.3 e at most, in perchlorates, where our DFT code's match a calculation with all the electrons."}, "notes": ["A Bader charge is not an oxidation state: in a salt it's usually smaller, and in an alloy it also counts how the atoms share the space.", "Our own script averages the atoms' charges, and gives any maximum of the density on a bond between two like atoms of a non-metal or metalloid to those atoms.", "Electrons between the atoms, as in an electride, count as an atom's unless the density has a maximum there.", "The remaining notes are on the crystal's structure and ground state.", "r²SCAN can give a metal moments that are too large, or that the real one lacks, and can choose the wrong order.", "r²SCAN's large moments on Cr made several metals' volumes over 5% too large in our tests."], "caution": "The crystal's structure or ground state is in some doubt; see the notes after the results.", "structure": {"cell": {"a": 6.333, "c": 11.788}, "sites": [["Cr", "2b", 0, 0, 0], ["Cr", "2c", "1/3", "2/3", 0.25], ["Cr", "4f", "1/3", "2/3", 0.5131], ["Se", "12i", 0.0155, 0.3415, 0.1191]], "relaxed_in": "r²SCAN", "starting_structure": "a calculated one from the Materials Project"}, "values": {"mean_charges_e": {"Cr": 1.25, "Se": -0.84}, "mean_basin_volumes_Å3": {"Cr": 10.7, "Se": 27.0}}, "ground_state": {"method": "r²SCAN", "program": "our DFT code", "energy_above_hull_meV_per_atom": 0, "magnetic_order": "ferromagnetic"}, "notes_on_the_results": {"notes": ["The remaining notes are on the crystal's structure and ground state.", "The gap depends on the magnetic order: on the k-points of the final runs in r²SCAN, an order with opposed spins at +14.6 meV per Cr has a gap of about 0.3 eV, where the given order has none.", "The ground state's bands, in r²SCAN, touch or overlap only slightly, and that functional can close a real gap."]}, "run_times": {"this_property": ["Our DFT code, r²SCAN single point with Bader charges (20 atoms, 320 k-points, spin-polarised): 80 s on 16 vCPUs (AMD EPYC)."]}}